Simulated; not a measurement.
{"material": "amorphous SiO₂/largely crystalline HfO₂ with an oxide layer of 50% Be and 50% Nb", "family": "dipole layers between amorphous silica and largely crystalline hafnia", "design": {"dopant": "Nb", "codopant": "Be", "share": 50}, "added_cations_1e14_per_cm2": {"Be": 3.63, "Nb": 3.63}, "method": "Learned potentials made this structure. NEP89 quenched the two films, and PET-MAD relaxed them, and then, with every mass set to 25 u, melted the middle of the stack at 5000 K, held it at 3200 K for 4.5 ps, cooled it to 1400 K in 9 ps and then to 100 K, and relaxed it. r²SCAN at 500 eV (PAW, Γ point, dipole correction) then relaxed it for up to 12 steps, towards 0.12 eV/Å. Atoms tagged 0 stayed where the potentials put them, and those tagged 2 moved as one body. The undoped stacks' and crystalline oxides' values were calculated beforehand in the DFT code, with the same PAW files. A threshold shift is the vacuum step of a blank, which is the same stack with a layer of HfO₂, less this stack's.", "check_against_measurements": "This method missed its check: for six elements, differences between mean shifts were 0.32 V off, where 0.25 was allowed and predicting no change gives 0.44. That supports a large change's direction, and not its size. The other quantities are unchecked. No measured shift was compared for Be. No measured shift was compared for Nb.", "limits": "There is no silicon channel, gate metal or fixed charge, and the layer was put at the interface by hand. The potentials have no explicit long-range electrostatics. PET-MAD's energies favour large dipoles more than r²SCAN's do, so it probably exaggerates differences between layers. The slab's free faces can set its gap. The melt's height is fixed by an assumed volume for each oxide, which the added thickness mostly repeats.", "note": "This is one small glass. Its step scatters from glass to glass by 0.6 to 1.2 V, depending on the layer, so only the mean of many is a prediction. A state's shares are as the DFT code divides it among the atoms, and another division would give other shares.", "zero_of_the_shifts": "The blank only adds HfO₂ to HfO₂, which should shift nothing, yet its vacuum step lies 0.26 ± 0.05 V from that of the stack with no layer, for an unknown cause. So the zero of these shifts is unsure by about that much, and those from the blank were mostly more negative than the measured ones. This layer's mean shift is negative from the blank and positive from the stack with no layer, so the calculation doesn't show which way it moves a threshold.", "threshold_shift_of_all_cells_V": {"mean": -0.103, "standard_error": 0.074, "cells": 126, "mean_from_the_stack_with_no_layer": 0.166}, "r2SCAN": {"vacuum_step_hafnia_less_silica_eV": 0.102, "slab_gap_eV": 2.866, "highest_filled_state_shares": {"O": 0.95, "Si": 0.0, "Hf": 0.05, "Nb": 0.0, "Be": 0.0}, "lowest_empty_state_shares": {"O": 0.32, "Si": 0.01, "Hf": 0.04, "Nb": 0.63, "Be": 0.0}, "threshold_shift_V": -1.893, "largest_force_left_eV_per_angstrom": 0.309, "dopants": {"Be": {"effective_coordination_number": 3.36, "oxygen_bond_angstrom": 1.569, "share_of_its_oxygens_on_Si": 0.7, "share_of_its_oxygens_on_Hf": 0.3}, "Nb": {"effective_coordination_number": 4.46, "oxygen_bond_angstrom": 1.897, "share_of_its_oxygens_on_Si": 0.47, "share_of_its_oxygens_on_Hf": 0.53}}, "Si_O_Si_bridges": 38, "oxygens_on_one_Si": 20, "O_O_bonds": 0}, "structure_from_the_learned_potentials": {"cell_angstrom": [10.5, 10.5, 29.0], "elements": "O O Si O Si O Si O O O O Si O Si O O Si O O O O O O Si O O O O Si O O O Si Si Si O O Si O O Si O Si O O Si Si O O Si O Si Si O Si Si O O O O O O O O O O O Si O O Si Si Hf O O Hf O Hf Hf O O O O O O Hf O Hf O O O O O Hf Hf O Hf Hf O O Hf Hf O O Hf Hf Hf O O Hf O Hf O O O O O O Hf Hf O O O Hf O Hf O O O O O O O O O O O O Hf O O O Hf Hf Nb Nb Be O O O O O Nb Be O O O O Be O O O Be O O Nb", "tags": "1110001100010010101011111100111101111010010011000101000010111001101101012222221122122222112122221221112112112121112222121212112111211111211211211111111111111111111111", "positions_angstrom": [[7.046, 3.541, 10.818], [5.135, 4.9, 9.782], [0.774, 6.164, 11.068], [10.055, 2.446, 9.146], [4.059, 4.326, 6.196], [10.076, 6.903, 7.988], [1.566, 5.965, 13.994], [8.356, 0.736, 12.956], [9.13, 8.247, 6.109], [6.52, 6.773, 7.951], [8.006, 0.011, 6.041], [4.844, 8.204, 13.44], [5.602, 4.932, 6.13], [1.937, 6.441, 5.888], [1.152, 7.3, 9.952], [5.473, 0.71, 6.778], [5.158, 7.73, 16.302], [7.048, 4.171, 8.183], [6.592, 6.997, 16.12], [9.766, 10.467, 7.894], [8.869, 0.398, 10.356], [5.688, 8.118, 10.127], [0.58, 2.38, 11.602], [3.607, 1.935, 9.454], [5.106, 2.503, 9.182], [9.845, 6.613, 11.618], [3.003, 5.303, 5.35], [2.064, 6.485, 7.513], [9.043, 10.278, 11.845], [4.565, 3.656, 15.86], [3.542, 6.806, 9.565], [4.894, 9.876, 13.287], [3.913, 1.186, 6.622], [8.459, 7.33, 11.24], [6.207, 3.664, 9.487], [2.332, 1.035, 13.114], [1.768, 6.108, 12.361], [9.46, 9.825, 6.404], [3.837, 0.935, 10.723], [7.665, 1.368, 8.236], [1.809, 9.397, 6.145], [8.234, 7.659, 9.68], [6.841, 5.403, 7.127], [6.835, 9.361, 8.154], [8.464, 8.781, 11.979], [0.727, 3.093, 10.159], [6.793, 7.977, 9.01], [0.389, 10.054, 5.62], [3.007, 0.001, 5.913], [2.989, 4.063, 15.986], [3.948, 2.685, 5.904], [3.949, 5.474, 8.914], [1.074, 7.456, 8.348], [0.328, 6.162, 5.583], [9.141, 1.09, 8.91], [9.542, 6.713, 6.461], [1.094, 3.659, 19.465], [3.537, 4.511, 7.677], [2.737, 5.189, 14.815], [7.008, 1.509, 15.03], [0.616, 4.706, 10.314], [3.166, 1.264, 8.068], [1.465, 8.93, 7.708], [0.014, 1.669, 14.081], [4.058, 7.661, 12.179], [2.218, 7.992, 5.383], [0.156, 10.336, 12.171], [8.614, 1.546, 14.357], [8.254, 5.712, 6.348], [2.335, 2.914, 9.774], [6.946, 0.243, 7.284], [0.768, 1.229, 12.714], [9.802, 8.821, 23.213], [2.799, 2.324, 21.644], [8.048, 4.728, 23.639], [8.051, 0.913, 22.124], [9.797, 2.326, 21.641], [4.55, 0.913, 22.127], [0.57, 5.324, 18.464], [8.097, 8.915, 20.542], [2.799, 7.571, 21.628], [1.051, 9.965, 23.645], [1.059, 1.202, 20.08], [8.054, 9.97, 23.645], [9.801, 5.044, 21.825], [6.301, 8.822, 23.217], [6.299, 10.298, 21.835], [1.052, 6.159, 22.107], [1.532, 10.279, 15.662], [6.025, 1.073, 17.84], [4.547, 9.969, 23.65], [2.772, 9.097, 17.636], [9.806, 7.572, 21.625], [2.801, 3.577, 23.226], [6.3, 3.58, 23.221], [8.048, 2.284, 23.596], [2.686, 2.426, 19.505], [9.799, 3.578, 23.223], [9.802, 10.298, 21.829], [1.884, 2.87, 15.701], [2.655, 7.795, 19.426], [6.19, 3.348, 14.759], [4.552, 2.282, 23.601], [4.494, 1.073, 19.955], [9.668, 8.514, 19.368], [1.051, 0.912, 22.123], [6.159, 2.308, 19.443], [1.307, 6.242, 20.022], [1.05, 7.523, 23.583], [9.933, 2.339, 19.531], [1.051, 4.722, 23.641], [4.77, 5.227, 18.495], [4.962, 2.316, 13.262], [9.221, 4.098, 18.746], [6.301, 5.045, 21.819], [8.053, 7.529, 23.578], [6.296, 2.324, 21.64], [2.802, 5.042, 21.827], [7.96, 5.364, 17.795], [8.051, 6.162, 22.105], [4.212, 6.307, 19.992], [4.552, 4.726, 23.641], [7.805, 9.121, 15.209], [2.8, 8.82, 23.215], [0.054, 1.637, 17.72], [4.261, 10.469, 18.137], [1.046, 2.279, 23.598], [4.386, 3.549, 19.585], [9.184, 0.942, 15.813], [5.45, 9.295, 16.816], [6.302, 7.575, 21.626], [4.544, 8.978, 19.527], [6.517, 4.032, 18.418], [8.05, 1.559, 19.874], [7.836, 9.194, 18.178], [2.892, 1.382, 17.818], [4.554, 7.528, 23.578], [4.315, 6.85, 17.345], [6.496, 8.351, 19.589], [2.8, 10.296, 21.832], [6.645, 6.495, 18.89], [1.057, 8.886, 19.793], [4.551, 6.161, 22.106], [7.418, 10.326, 16.578], [9.108, 4.91, 14.867], [4.116, 0.901, 12.6], [7.368, 7.703, 14.897], [8.538, 3.196, 14.072], [9.395, 6.634, 18.791], [9.817, 5.35, 16.546], [1.239, 7.349, 14.804], [1.62, 6.91, 17.65], [1.362, 8.404, 16.471], [6.956, 4.659, 11.83], [10.313, 8.846, 17.25], [6.334, 7.623, 13.584], [0.292, 4.933, 14.034], [8.315, 6.433, 14.226], [6.951, 6.247, 13.235], [6.408, 4.723, 13.298], [7.383, 6.191, 11.695], [2.796, 4.52, 17.551], [4.428, 7.548, 10.708], [7.462, 4.412, 16.007], [4.228, 7.933, 14.939], [0.752, 1.373, 16.059]]}, "structure_after_r2SCAN": {"cell_angstrom": [10.5, 10.5, 29.0], "elements": "O O Si O Si O Si O O O O Si O Si O O Si O O O O O O Si O O O O Si O O O Si Si Si O O Si O O Si O Si O O Si Si O O Si O Si Si O Si Si O O O O O O O O O O O Si O O Si Si Hf O O Hf O Hf Hf O O O O O O Hf O Hf O O O O O Hf Hf O Hf Hf O O Hf Hf O O Hf Hf Hf O O Hf O Hf O O O O O O Hf Hf O O O Hf O Hf O O O O O O O O O O O O Hf O O O Hf Hf Nb Nb Be O O O O O Nb Be O O O O Be O O O Be O O Nb", "tags": "1110001100010010101011111100111101111010010011000101000010111001101101012222221122122222112122221221112112112121112222121212112111211111211211211111111111111111111111", "positions_angstrom": [[7.082, 3.536, 10.774], [5.12, 4.882, 9.781], [0.715, 6.155, 11.031], [10.055, 2.446, 9.146], [4.059, 4.326, 6.196], [10.076, 6.903, 7.988], [1.24, 5.959, 13.955], [8.15, 0.72, 12.886], [9.13, 8.247, 6.109], [6.52, 6.773, 7.951], [8.006, 0.011, 6.041], [4.569, 8.291, 13.334], [5.602, 4.932, 6.13], [1.937, 6.441, 5.888], [1.141, 7.308, 9.949], [5.473, 0.71, 6.778], [4.719, 7.723, 16.205], [7.048, 4.171, 8.183], [6.188, 6.995, 16.062], [9.766, 10.467, 7.894], [8.834, 0.371, 10.328], [5.682, 8.123, 10.12], [0.463, 2.452, 11.639], [3.57, 1.902, 9.472], [5.074, 2.481, 9.236], [9.771, 6.572, 11.554], [3.003, 5.303, 5.35], [2.064, 6.485, 7.513], [8.944, 10.284, 11.839], [4.164, 3.459, 15.476], [3.545, 6.835, 9.506], [4.761, 9.953, 13.328], [3.913, 1.186, 6.622], [8.406, 7.33, 11.216], [6.194, 3.644, 9.48], [2.177, 1.124, 13.156], [1.638, 6.066, 12.359], [9.46, 9.825, 6.404], [3.699, 0.798, 10.655], [7.665, 1.368, 8.236], [1.809, 9.397, 6.145], [8.239, 7.682, 9.653], [6.841, 5.403, 7.127], [6.835, 9.361, 8.154], [8.411, 8.766, 11.971], [0.696, 3.098, 10.182], [6.793, 7.977, 9.01], [0.389, 10.054, 5.62], [3.007, 0.001, 5.913], [2.673, 3.991, 15.831], [3.948, 2.685, 5.904], [3.946, 5.475, 8.918], [1.074, 7.456, 8.348], [0.328, 6.162, 5.583], [9.141, 1.09, 8.91], [9.542, 6.713, 6.461], [0.502, 3.872, 19.248], [3.537, 4.511, 7.677], [2.403, 5.226, 14.8], [6.689, 1.505, 14.908], [0.614, 4.718, 10.236], [3.166, 1.264, 8.068], [1.465, 8.93, 7.708], [-0.24, 1.713, 14.1], [3.787, 7.933, 12.003], [2.218, 7.992, 5.383], [0.037, 10.402, 12.21], [8.352, 1.519, 14.306], [8.254, 5.712, 6.348], [2.302, 2.876, 9.813], [6.946, 0.243, 7.284], [0.604, 1.31, 12.782], [9.126, 8.999, 23.064], [2.123, 2.501, 21.495], [7.372, 4.905, 23.49], [7.375, 1.091, 21.975], [9.121, 2.504, 21.492], [3.874, 1.091, 21.978], [-0.176, 5.539, 18.398], [7.412, 9.074, 20.451], [2.123, 7.749, 21.478], [0.374, 10.143, 23.496], [0.417, 1.43, 19.926], [7.378, 10.148, 23.496], [9.125, 5.222, 21.676], [5.625, 9.0, 23.068], [5.623, 10.476, 21.686], [0.376, 6.337, 21.958], [1.041, 10.243, 15.586], [5.396, 1.141, 17.67], [3.871, 10.147, 23.501], [2.241, 9.087, 17.512], [9.13, 7.75, 21.476], [2.125, 3.755, 23.076], [5.624, 3.758, 23.072], [7.372, 2.462, 23.448], [2.052, 2.595, 19.32], [9.123, 3.756, 23.074], [9.126, 10.476, 21.68], [1.488, 2.904, 15.554], [1.991, 7.95, 19.331], [5.89, 3.33, 14.565], [3.876, 2.46, 23.452], [3.798, 1.213, 19.733], [9.031, 8.651, 19.328], [0.374, 1.09, 21.974], [5.509, 2.422, 19.277], [0.551, 6.501, 19.925], [0.374, 7.701, 23.434], [9.277, 2.543, 19.386], [0.375, 4.899, 23.492], [4.172, 5.324, 18.469], [4.839, 2.344, 12.926], [8.537, 4.288, 18.662], [5.624, 5.223, 21.67], [7.377, 7.707, 23.43], [5.62, 2.502, 21.491], [2.126, 5.22, 21.678], [7.283, 5.526, 17.631], [7.375, 6.34, 21.956], [3.519, 6.494, 19.863], [3.876, 4.904, 23.492], [7.241, 9.144, 15.126], [2.124, 8.998, 23.066], [-0.592, 1.948, 17.566], [3.638, 10.541, 17.985], [0.37, 2.456, 23.449], [3.802, 3.673, 19.613], [8.841, 0.814, 15.719], [4.968, 9.245, 16.842], [5.626, 7.753, 21.478], [3.921, 9.142, 19.433], [5.881, 4.131, 18.231], [7.4, 1.72, 19.716], [7.356, 9.355, 18.096], [2.092, 1.362, 17.624], [3.878, 7.706, 23.43], [3.822, 6.777, 17.111], [5.861, 8.504, 19.439], [2.124, 10.474, 21.682], [6.01, 6.61, 18.821], [0.43, 9.122, 19.613], [3.875, 6.339, 21.957], [6.924, 10.397, 16.456], [8.735, 4.93, 14.798], [3.926, 0.887, 12.531], [6.966, 7.694, 14.811], [8.247, 3.171, 14.023], [8.672, 6.799, 18.676], [9.306, 5.475, 16.474], [0.848, 7.364, 14.67], [1.127, 6.875, 17.549], [0.83, 8.406, 16.339], [6.9, 4.67, 11.75], [9.764, 8.771, 17.089], [6.0, 7.579, 13.447], [-0.063, 4.971, 13.975], [7.987, 6.493, 14.168], [6.714, 6.27, 13.106], [6.21, 4.749, 13.136], [7.297, 6.209, 11.611], [2.596, 4.33, 17.413], [4.339, 7.674, 10.616], [7.033, 4.436, 15.858], [3.904, 7.983, 14.79], [0.445, 1.417, 16.134]]}, "run_times": ["melt and quench of 2 cells with the learned potential PET-MAD, 64 runs (166 atoms): 3,505 to 8,430 s each on 4 vCPUs (AMD EPYC).", "r²SCAN relaxation, 128 runs (166 atoms): 115 to 928 s each on 16 vCPUs (AMD EPYC, Intel Xeon).", "HSE06 single point, 4 runs (166 atoms): 408 to 660 s each on 16 vCPUs (AMD EPYC, Intel Xeon)."]}